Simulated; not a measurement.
{"formula": "La2MgIr4As3", "space_group": "P-4m2", "property": "orbital make-up of the electronic states", "method": {"name": "r²SCAN, with Löwdin's projections of the states", "program": "our DFT code", "known_error": "In our tests on 61 crystals, our DFT code and VASP agreed within 0.05 eV on a centre and 1 point on a share nine times in ten, but another choice of orbitals often changes a share by 10 to 60% of itself, and typically moves a centre by 0.1 eV, or by 0.3 for an early metal's d and 0.7 for a metal's p."}, "notes": ["Our DFT code projects the states on free atoms' orbitals, made orthogonal by Löwdin's method, and our own script averages over energy, so counts and shares are approximate.", "A shell's centre is the mean energy of the middle 80% of its filled states, over all its element's atoms, and its marks are the means around their 10% and 90% points. Its count includes its share of the bonds, so a formally empty shell has one too.", "Energies are from the Fermi level, and states are counted down to −12 eV, or −17 for La 5d, As 4s and As 4p. A shell may have gaps between its marks, so its centre is a mean and needn't be a level. Weight in a distant band can pull a mark far out, and the centre too.", "Densities of states are of both spins, and are converged to about 5%, except beside narrow peaks and in dips. Those at the Fermi level are averaged over about 0.1 eV, so beside a steep edge they take in its tail.", "The rest of the states lies in shells that aren't named, such as most elements' outer s, or in no orbital, as between the atoms. Most metals' empty p shells aren't projected on, so their neighbours' counts and shares take in part of that weight.", "The d shell of La is wide enough to take in part of the neighbours' states, so its weight in the filled states and at the Fermi level can be too high.", "The f shell of La is empty in the free atom, so its count is mixed in from other states, and its weight in the filled states and at the Fermi level depends much on the projection.", "These states are calculated without spin–orbit coupling, which would split Ir 5d."], "structure": {"cell": {"a": 4.156, "c": 10.873}, "sites": [["La", "2g", 0, 0.5, 0.252], ["Mg", "1a", 0, 0, 0], ["Ir", "1c", 0.5, 0.5, 0.5], ["Ir", "1d", 0, 0, 0.5], ["Ir", "2g", 0, 0.5, 0.8524], ["As", "1b", 0.5, 0.5, 0], ["As", "2g", 0, 0.5, 0.6304]], "relaxed_in": "r²SCAN", "starting_structure": "a calculated one from the Alexandria database"}, "values": {"filled_shells": {"La 5d": {"electrons_per_atom": 2.2, "centre_eV": -3.12, "lower_mark_eV": null, "upper_mark_eV": -0.5}, "La 4f": {"electrons_per_atom": 0.2, "centre_eV": -2.07, "lower_mark_eV": -4.8, "upper_mark_eV": -0.3}, "Ir 5d": {"electrons_per_atom": 8.0, "centre_eV": -3.06, "lower_mark_eV": -5.5, "upper_mark_eV": -1.3}, "As 4s": {"electrons_per_atom": 1.5, "centre_eV": -12.36, "lower_mark_eV": -13.1, "upper_mark_eV": -6.9}, "As 4p": {"electrons_per_atom": 3.5, "centre_eV": -4.91, "lower_mark_eV": -6.9, "upper_mark_eV": -1.3}}, "states_at_the_fermi_level_per_eV_per_atom": 0.34, "mean_states_per_eV_per_atom_in_ranges_from_the_fermi_level": {"−1.5 to 0 eV": 0.48, "−0.3 to 0 eV": 0.32, "0 to 0.3 eV": 0.42, "0 to 1.5 eV": 0.49}, "shares_at_the_fermi_level_percent": {"Ir 5d": 36, "La 5d": 24, "As 4p": 18, "La 4f": 5, "As 4s": 3, "the rest": 14}, "states_at_the_fermi_level_per_eV_per_atom_of_its_element": {"La 5d": 0.42, "La 4f": 0.086, "Ir 5d": 0.31, "As 4s": 0.03, "As 4p": 0.21}}, "ground_state": {"method": "r²SCAN", "program": "our DFT code", "energy_above_hull_meV_per_atom": 83, "magnetic_order": "none"}, "notes_on_the_results": {"notes": ["Part of La 5d lies far down, among the s bands, which pull its lower mark down to −8.4 eV, so that isn't given as a value.", "Within 1.5 eV of the Fermi level the density of states, per eV and atom and averaged over about 0.1 eV, is highest (0.79) at +0.55 eV. It stays above half of that from +0.08 to +0.88 eV. Within 1.5 eV of the Fermi level it is lowest (0.32) at −0.10 eV."]}, "run_times": {"this_property": ["Our DFT code, r²SCAN single point with density of states (10 atoms, 324 k-points, 1,536-point k-mesh for the density of states): 32 s on 16 vCPUs (AMD EPYC)."]}}